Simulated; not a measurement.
{"material": "amorphous SiO₂/largely crystalline HfO₂ with an oxide layer of 75% Mg and 25% Y", "family": "dipole layers between amorphous silica and largely crystalline hafnia", "design": {"dopant": "Mg", "codopant": "Y", "share": 25}, "added_cations_1e14_per_cm2": {"Mg": 5.44, "Y": 1.81}, "method": "Learned potentials made this structure. NEP89 quenched the two films, and PET-MAD relaxed them, and then, with every mass set to 25 u, melted the middle of the stack at 5000 K, held it at 3200 K for 4.5 ps, cooled it to 1400 K in 9 ps and then to 100 K, and relaxed it. r²SCAN at 500 eV (PAW, Γ point, dipole correction) then relaxed it for up to 12 steps, towards 0.12 eV/Å. Atoms tagged 0 stayed where the potentials put them, and those tagged 2 moved as one body. The undoped stacks' and crystalline oxides' values were calculated beforehand in the DFT code, with the same PAW files. A threshold shift is the vacuum step of a blank, which is the same stack with a layer of HfO₂, less this stack's.", "check_against_measurements": "This method missed its check: for six elements, differences between mean shifts were 0.32 V off, where 0.25 was allowed and predicting no change gives 0.44. That supports a large change's direction, and not its size. The other quantities are unchecked. Measured with Y alone, in other stacks: −0.14 V for 0.1 nm of its oxide, and −0.22 V for 0.7 nm (Zheng et al., IEEE Transactions on Electron Devices, 2022).", "limits": "There is no silicon channel, gate metal or fixed charge, and the layer was put at the interface by hand. The potentials have no explicit long-range electrostatics. PET-MAD's energies favour large dipoles more than r²SCAN's do, so it probably exaggerates differences between layers. The slab's free faces can set its gap. The melt's height is fixed by an assumed volume for each oxide, which the added thickness mostly repeats.", "note": "This is one small glass. Its step scatters from glass to glass by 0.6 to 1.2 V, depending on the layer, so only the mean of many is a prediction. A state's shares are as the DFT code divides it among the atoms, and another division would give other shares.", "zero_of_the_shifts": "The blank only adds HfO₂ to HfO₂, which should shift nothing, yet its vacuum step lies 0.26 ± 0.05 V from that of the stack with no layer, for an unknown cause. So the zero of these shifts is unsure by about that much, and those from the blank were mostly more negative than the measured ones.", "threshold_shift_of_all_cells_V": {"mean": -0.3, "standard_error": 0.068, "cells": 128, "mean_from_the_stack_with_no_layer": -0.035}, "r2SCAN": {"vacuum_step_hafnia_less_silica_eV": -2.165, "slab_gap_eV": 3.706, "highest_filled_state_shares": {"O": 0.94, "Si": 0.04, "Hf": 0.0, "Mg": 0.01, "Y": 0.0}, "lowest_empty_state_shares": {"O": 0.39, "Si": 0.0, "Hf": 0.61, "Mg": 0.0, "Y": 0.0}, "threshold_shift_V": 0.34, "largest_force_left_eV_per_angstrom": 0.108, "dopants": {"Mg": {"effective_coordination_number": 4.18, "oxygen_bond_angstrom": 2.009, "share_of_its_oxygens_on_Si": 0.32, "share_of_its_oxygens_on_Hf": 0.8}, "Y": {"effective_coordination_number": 4.61, "oxygen_bond_angstrom": 2.245, "share_of_its_oxygens_on_Si": 0.45, "share_of_its_oxygens_on_Hf": 0.64}}, "Si_O_Si_bridges": 41, "oxygens_on_one_Si": 14, "O_O_bonds": 0}, "structure_from_the_learned_potentials": {"cell_angstrom": [10.5, 10.5, 28.0], "elements": "O Si O O O O O O Si Si O O O Si O O O Si O O Si O O O Si Si O Si Si Si Si O O O O O O Si Si O Si O Si O O O O O Si Si O O O Si O O O Si O O Si O Si O O Si Si O O O O O Hf O O O Hf O O O O O O O O O Hf O Hf O O O O O O O Hf O O O O O Hf O Hf O O O Hf O Hf Hf Hf O O O Hf O Hf Hf O O O Hf Hf O Hf O Hf O O Hf O O O Hf O Hf Hf Hf O Hf O O O O O Mg O O Mg Y O Y Mg O Mg O O Mg Mg", "tags": "11000011000111110101000110110001100010001001010111000100100101010110100021211122221122221212212211122111121222221212111121122122212211111212211111111111111111111", "positions_angstrom": [[9.739, 4.188, 16.864], [0.799, 1.167, 9.178], [7.84, 9.416, 5.54], [8.157, 5.403, 7.329], [1.144, 0.239, 5.786], [3.814, 4.537, 5.527], [5.954, 9.025, 10.422], [6.78, 0.941, 9.582], [5.002, 1.686, 6.062], [2.759, 5.348, 6.49], [5.724, 2.92, 5.316], [5.389, 4.215, 12.267], [4.269, 0.205, 9.373], [3.209, 0.408, 10.596], [5.897, 8.905, 13.101], [4.224, 7.324, 11.673], [7.448, 3.324, 8.837], [7.187, 8.99, 14.078], [1.737, 1.59, 7.908], [2.329, 0.184, 14.245], [8.158, 5.497, 5.701], [0.932, 2.723, 5.588], [3.029, 6.828, 5.908], [9.21, 5.287, 9.599], [9.743, 6.6, 10.538], [9.995, 9.21, 8.592], [9.711, 8.156, 9.87], [8.568, 6.222, 13.52], [6.322, 9.556, 6.106], [4.019, 7.942, 6.524], [8.679, 4.283, 8.379], [5.3, 5.532, 9.853], [0.745, 6.342, 10.978], [1.177, 5.092, 6.388], [6.14, 9.698, 7.724], [0.122, 8.522, 5.544], [0.115, 9.411, 13.877], [4.744, 5.787, 8.386], [5.435, 4.437, 5.771], [9.903, 0.354, 8.642], [4.999, 8.678, 11.738], [5.652, 0.36, 5.445], [0.051, 3.935, 6.166], [5.082, 2.979, 9.959], [9.838, 3.474, 7.561], [3.031, 1.753, 11.477], [8.956, 8.503, 7.58], [1.742, 0.098, 9.992], [1.656, 9.141, 14.398], [6.158, 2.35, 8.97], [4.578, 7.365, 7.96], [5.369, 8.294, 5.692], [9.338, 4.465, 5.212], [9.694, 0.135, 13.266], [8.583, 6.984, 5.301], [2.973, 9.179, 6.433], [0.318, 2.397, 10.099], [1.333, 9.26, 6.39], [5.412, 1.902, 7.607], [3.133, 4.553, 10.972], [9.041, 8.372, 5.958], [3.884, 9.953, 11.797], [1.845, 1.586, 6.289], [9.856, 0.391, 11.737], [5.596, 4.886, 7.333], [4.704, 4.326, 10.821], [5.801, 10.131, 9.253], [3.397, 1.702, 5.879], [2.328, 7.88, 13.788], [3.217, 5.222, 8.072], [0.969, 8.95, 7.947], [6.674, 5.241, 5.072], [6.438, 7.781, 22.502], [1.051, 6.317, 18.346], [10.395, 6.043, 22.875], [5.312, 1.7, 13.981], [6.076, 0.984, 15.654], [9.575, 2.536, 19.106], [2.336, 9.539, 22.922], [5.141, 9.53, 22.871], [2.655, 4.284, 21.098], [10.436, 4.295, 20.912], [3.925, 9.66, 19.215], [7.01, 1.076, 17.642], [2.337, 6.033, 22.916], [7.911, 0.785, 21.111], [6.437, 0.782, 22.498], [7.583, 9.535, 22.928], [0.027, 4.461, 18.785], [10.442, 0.786, 20.915], [4.478, 0.999, 16.907], [10.387, 2.546, 22.866], [2.661, 0.784, 21.107], [2.034, 5.565, 15.712], [5.192, 7.776, 20.913], [7.914, 7.789, 21.117], [2.856, 5.856, 17.49], [7.414, 2.472, 15.403], [1.862, 3.908, 18.344], [5.184, 4.281, 20.906], [2.331, 2.538, 22.917], [1.765, 2.691, 15.735], [5.332, 0.585, 18.829], [1.104, 9.257, 18.836], [3.12, 2.641, 17.442], [10.444, 7.8, 20.922], [7.217, 3.971, 17.936], [7.908, 4.29, 21.105], [3.775, 6.033, 21.389], [7.578, 2.535, 22.917], [9.026, 6.039, 21.401], [1.187, 4.287, 22.495], [0.769, 4.414, 14.88], [5.19, 0.777, 20.91], [8.964, 7.873, 17.242], [5.14, 6.026, 22.867], [5.092, 7.773, 18.76], [4.157, 2.326, 19.2], [10.225, 7.802, 18.773], [8.357, 2.594, 17.244], [5.136, 2.534, 22.864], [7.898, 7.549, 14.281], [6.306, 6.46, 17.978], [1.193, 7.789, 22.505], [1.188, 0.788, 22.5], [9.869, 5.816, 14.408], [3.777, 9.534, 21.394], [7.583, 6.032, 22.926], [9.021, 2.539, 21.392], [3.998, 6.017, 19.308], [10.393, 9.547, 22.886], [3.772, 2.535, 21.387], [7.884, 2.671, 12.041], [9.699, 0.765, 17.03], [6.364, 9.325, 18.597], [0.885, 0.884, 15.681], [1.79, 0.994, 17.72], [6.433, 4.283, 22.494], [0.145, 0.537, 18.844], [9.03, 9.539, 21.406], [2.662, 7.786, 21.11], [6.752, 3.292, 13.359], [3.642, 7.724, 17.34], [9.183, 5.98, 19.24], [6.74, 9.579, 15.574], [1.452, 4.235, 13.101], [8.795, 6.541, 11.935], [8.956, 1.733, 10.782], [9.145, 9.645, 19.266], [8.146, 10.182, 13.589], [1.714, 3.259, 11.351], [2.399, 6.29, 12.263], [4.201, 4.305, 17.175], [8.029, 5.951, 16.862], [7.982, 9.61, 17.526], [1.457, 9.34, 16.037], [3.688, 1.002, 13.158], [10.086, 1.411, 14.269], [7.516, 5.056, 13.978], [2.614, 9.43, 17.638], [5.514, 4.625, 18.757]]}, "structure_after_r2SCAN": {"cell_angstrom": [10.5, 10.5, 28.0], "elements": "O Si O O O O O O Si Si O O O Si O O O Si O O Si O O O Si Si O Si Si Si Si O O O O O O Si Si O Si O Si O O O O O Si Si O O O Si O O O Si O O Si O Si O O Si Si O O O O O Hf O O O Hf O O O O O O O O O Hf O Hf O O O O O O O Hf O O O O O Hf O Hf O O O Hf O Hf Hf Hf O O O Hf O Hf Hf O O O Hf Hf O Hf O Hf O O Hf O O O Hf O Hf Hf Hf O Hf O O O O O Mg O O Mg Y O Y Mg O Mg O O Mg Mg", "tags": "11000011000111110101000110110001100010001001010111000100100101010110100021211122221122221212212211122111121222221212111121122122212211111212211111111111111111111", "positions_angstrom": [[9.713, 4.068, 16.508], [0.773, 1.16, 9.153], [7.84, 9.416, 5.54], [8.157, 5.403, 7.329], [1.144, 0.239, 5.786], [3.814, 4.537, 5.527], [5.921, 9.022, 10.376], [6.762, 0.948, 9.576], [5.002, 1.686, 6.062], [2.759, 5.348, 6.49], [5.724, 2.92, 5.316], [5.295, 4.301, 12.26], [4.244, 0.195, 9.29], [3.171, 0.391, 10.492], [5.79, 8.844, 13.006], [4.16, 7.296, 11.532], [7.448, 3.324, 8.837], [7.112, 8.955, 13.91], [1.737, 1.59, 7.908], [2.206, 0.16, 13.977], [8.158, 5.497, 5.701], [0.932, 2.723, 5.588], [3.029, 6.828, 5.908], [9.214, 5.27, 9.577], [9.739, 6.597, 10.468], [9.995, 9.21, 8.592], [9.706, 8.158, 9.855], [8.54, 6.216, 13.38], [6.322, 9.556, 6.106], [4.019, 7.942, 6.524], [8.679, 4.283, 8.379], [5.34, 5.53, 9.835], [0.736, 6.33, 10.9], [1.177, 5.092, 6.388], [6.14, 9.698, 7.724], [0.122, 8.522, 5.544], [-0.025, 9.455, 13.656], [4.744, 5.787, 8.386], [5.435, 4.437, 5.771], [9.903, 0.354, 8.642], [4.913, 8.655, 11.632], [5.652, 0.36, 5.445], [0.051, 3.935, 6.166], [5.097, 2.982, 9.969], [9.838, 3.474, 7.561], [2.995, 1.768, 11.315], [8.956, 8.503, 7.58], [1.687, 0.06, 9.959], [1.519, 9.131, 14.137], [6.15, 2.36, 8.96], [4.578, 7.365, 7.96], [5.369, 8.294, 5.692], [9.338, 4.465, 5.212], [9.54, 0.16, 13.029], [8.583, 6.984, 5.301], [2.973, 9.179, 6.433], [0.258, 2.401, 10.031], [1.333, 9.26, 6.39], [5.412, 1.902, 7.607], [3.114, 4.551, 10.846], [9.041, 8.372, 5.958], [3.827, 9.941, 11.696], [1.845, 1.586, 6.289], [9.635, 0.336, 11.487], [5.596, 4.886, 7.333], [4.688, 4.346, 10.776], [5.783, 10.141, 9.226], [3.397, 1.702, 5.879], [2.216, 7.883, 13.555], [3.217, 5.222, 8.072], [0.969, 8.95, 7.947], [6.674, 5.241, 5.072], [6.378, 7.687, 22.129], [0.972, 6.236, 17.9], [10.334, 5.948, 22.502], [5.256, 1.702, 13.75], [6.034, 0.929, 15.374], [9.504, 2.462, 18.77], [2.276, 9.445, 22.55], [5.081, 9.436, 22.499], [2.595, 4.189, 20.726], [10.376, 4.2, 20.539], [3.841, 9.563, 18.857], [6.911, 1.058, 17.358], [2.277, 5.939, 22.544], [7.851, 0.69, 20.738], [6.377, 0.688, 22.126], [7.523, 9.441, 22.556], [-0.019, 4.395, 18.422], [10.382, 0.692, 20.542], [4.393, 0.912, 16.561], [10.327, 2.452, 22.493], [2.601, 0.69, 20.734], [2.063, 5.486, 15.292], [5.132, 7.682, 20.541], [7.854, 7.694, 20.745], [2.804, 5.78, 17.096], [7.371, 2.41, 15.119], [1.821, 3.864, 17.986], [5.124, 4.186, 20.533], [2.271, 2.444, 22.544], [1.718, 2.624, 15.416], [5.237, 0.496, 18.48], [1.028, 9.176, 18.495], [3.062, 2.574, 17.092], [10.384, 7.706, 20.55], [7.173, 3.943, 17.581], [7.848, 4.196, 20.733], [3.715, 5.939, 21.016], [7.518, 2.441, 22.544], [8.966, 5.944, 21.029], [1.127, 4.193, 22.122], [0.687, 4.339, 14.635], [5.13, 0.683, 20.538], [8.889, 7.788, 16.887], [5.08, 5.932, 22.494], [5.03, 7.693, 18.375], [4.071, 2.242, 18.854], [10.158, 7.71, 18.389], [8.297, 2.531, 16.945], [5.076, 2.44, 22.492], [7.863, 7.544, 14.111], [6.225, 6.41, 17.535], [1.133, 7.694, 22.132], [1.128, 0.693, 22.127], [9.838, 5.837, 14.266], [3.717, 9.44, 21.021], [7.523, 5.937, 22.554], [8.961, 2.445, 21.019], [3.942, 5.932, 18.928], [10.333, 9.452, 22.513], [3.711, 2.44, 21.015], [7.808, 2.726, 11.885], [9.578, 0.671, 16.705], [6.29, 9.258, 18.27], [0.763, 0.85, 15.379], [1.689, 0.955, 17.402], [6.373, 4.189, 22.121], [0.058, 0.437, 18.494], [8.97, 9.445, 21.033], [2.602, 7.692, 20.738], [6.695, 3.307, 13.226], [3.568, 7.652, 16.97], [9.14, 5.898, 18.888], [6.661, 9.505, 15.406], [1.298, 4.162, 12.855], [8.738, 6.52, 11.813], [8.822, 1.757, 10.575], [9.067, 9.542, 18.912], [8.002, 10.209, 13.436], [1.672, 3.275, 11.139], [2.376, 6.228, 12.179], [4.159, 4.212, 16.788], [7.959, 5.872, 16.415], [7.91, 9.517, 17.191], [1.324, 9.307, 15.766], [3.595, 1.048, 13.003], [9.973, 1.452, 13.984], [7.496, 5.064, 13.934], [2.537, 9.354, 17.302], [5.456, 4.573, 18.354]]}, "run_times": ["melt and quench of 2 cells with the learned potential PET-MAD, 64 runs (161 atoms): 2,203 to 5,291 s each on 4 vCPUs (AMD EPYC, Intel Xeon).", "r²SCAN relaxation, 128 runs (161 atoms): 107 to 1,640 s each on 16 vCPUs (AMD EPYC, Intel Xeon).", "HSE06 single point, 4 runs (161 atoms): 355 to 599 s each on 16 vCPUs (AMD EPYC)."]}